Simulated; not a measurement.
{"formula": "V3Co5", "space_group": "Cmmm", "property": "relaxed structure and formation energy", "method": {"name": "r²SCAN", "program": "dft", "known_error": "On magnetic metals in our tests, it missed measured formation enthalpies by 0.08 eV per atom and volumes by 2% on average. Its competing phases and elements may have used any of our builds. Put on one zero, their energies agreed within 0.13 meV per atom in nine of ten, but about one magnetic run in fifty ended in another state."}, "notes": ["A learned potential took the relaxation's first steps, and DFT finished it. No distortion of lower symmetry was looked for, except any that an order of spins or orbitals brings, so the crystal may be unstable against one.", "The hull is built from a list of measured and predicted phases of these elements, in the same method. Most of those were relaxed by a learned potential and then loosely by DFT, which in a few left the potential's cell as it was.", "In our tests the cohesive energies of 22 transition metals missed by 0.4 eV per atom on average, and a compound carries its elements' errors in proportion.", "The states at the Fermi level are averaged over about 0.1 eV.", "A label such as V1 counts that element's sites, in the structure's order.", "The formation energy is relative to bcc V and ferromagnetic fcc Co (lower in r²SCAN than its usual form).", "r²SCAN puts the magnetic metals Cr, Fe and Co too low in energy beside many of their compounds, so one that has been made can seem unstable, most of all where that element is among its competing phases. In our tests, the formation energies of CoSb, Co₂P, Zr₂Co, HfCo₂, FeGe, FeSi and Cr₃Si lay about 0.1 to 0.2 eV per atom above measured ones, but those of Pt's alloys with Cr or Fe (CrPt₃, FePt, FePt₃ and Fe₃Pt) lay about as far below.", "r²SCAN can give a metal moments that are too large, or that the real one lacks, and can choose the wrong order."], "caution": "Some of these results are doubtful; see the notes after them.", "values": {"formation_energy_eV_per_atom": -0.048, "energy_above_hull_meV_per_atom": 68, "cohesive_energy_eV_per_atom": 4.75, "band_gap_eV": 0.0, "states_at_fermi_level_per_eV_per_atom": 0.86, "unenhanced_sommerfeld_coefficient_mJ_per_K2_per_mol_of_atoms": 2.02, "density_g_per_cm3": 7.92, "volume_Å3_per_atom": 11.73, "magnetic_order": "ferromagnetic", "kind_of_order_is_decided_in_this_method": false, "net_moment_μB_per_formula_unit": 9.01, "dimensions_of_bonding": 3, "is_polar": false, "nearest_neighbours_Å": {"V–Co": 2.45, "Co–Co": 2.48}, "neighbours": {"V1": "10 Co (4 at 2.47, 4 at 2.48 and 2 at 2.89 Å) and 4 V at 2.89 Å", "V2": "10 Co (8 at 2.45 to 2.51 and 2 at 2.82 Å) and 4 V at 2.89 Å", "Co1": "8 Co (4 at 2.48 and 4 at 2.49 Å) and 6 V (4 at 2.82 and 2 at 2.89 Å)", "Co2": "6 V at 2.48 Å and 8 Co (2 at 2.48, 4 at 2.85 and 2 at 2.89 Å)", "Co3": "6 V (2 at 2.45, 2 at 2.47 and 2 at 2.51 Å) and 8 Co (2 at 2.49 and 6 at 2.84 to 2.93 Å)"}, "lowest_mixture_of_other_formulas": [{"formula": "VCo", "space_group": "Pm-3m", "share_of_atoms": 0.75, "formation_energy_eV_per_atom": -0.155, "structure_is_from": "the Materials Project"}, {"formula": "Co", "share_of_atoms": 0.25}], "energy_above_that_mixture_meV_per_atom": 68}, "structure": {"cell": {"a": 5.773, "b": 8.066, "c": 4.031}, "sites": [["V", "2a", 0, 0, 0], ["V", "4j", 0, 0.2563, 0.5], ["Co", "2b", 0.5, 0, 0], ["Co", "4e", 0.25, 0.25, 0], ["Co", "4h", 0.2459, 0, 0.5]], "relaxed_in": "r²SCAN", "before_relaxation": {"source": "a guess, made by putting other elements into another crystal's structure, and relaxing or resizing it with learned potentials", "space_group": "Amm2", "cell": {"a": 4.04, "b": 5.077, "c": 8.636}, "sites": [["V", "2a", 0, 0, 0], ["V", "2a", 0, 0, 0.4708], ["V", "2b", 0.5, 0, 0.6885], ["Co", "2b", 0.5, 0, 0.1722], ["Co", "4d", 0, 0.2476, 0.7384], ["Co", "4e", 0.5, 0.2496, 0.4243]]}}, "notes_on_the_results": {"notes": ["The crystal's relaxation began in space group Amm2 with 8 atoms in the primitive cell, and ended within 0.03 Å of the higher symmetry of space group Cmmm.", "Learned potentials relaxed some other structures of this formula and put them higher, and DFT didn't calculate them, so one may still be lower.", "The magnetic order is undecided, since the lowest states are too close to rank with confidence."]}, "run_times": {"relaxation_and_ground_state": ["The learned potential PET-OMat, first guess at the structure, which DFT may not use (8 atoms): 12 s on 4 vCPUs (AMD EPYC).", "r²SCAN single point, 2 runs (8 atoms, spin-polarised): 1.7 min (96 k-points) and 3.2 min (360 k-points, light settings) on 4 vCPUs (Intel Xeon).", "r²SCAN relaxation, 17 runs (spin-polarised): from 15 s (8 atoms, 420 k-points, 4 steps) to 2.5 min (16 atoms, 216 k-points, 7 steps) on 16 vCPUs, summing to 14 min.", "r²SCAN single point, 48 runs: from 10 s (8 atoms, 360 k-points, light settings) to 6.4 min (8 atoms, 360 k-points, spin-polarised, light settings) on 4 vCPUs, summing to 60 min.", "r²SCAN single point, 30 runs (spin-polarised): from 8 s to 72 s (both of those: 16 atoms, 180 k-points, light settings) on 16 vCPUs, summing to 12 min.", "r²SCAN single point with band energies (8 atoms, 1,000 k-points, bands at 347 k-points, spin-polarised): 25 s on 16 vCPUs (AMD EPYC).", "Together these used 11 vCPU-hours."]}}